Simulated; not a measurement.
{"series": "dissociative adsorption, as the cover of the other sites changes (reaction: SiH₃Cl(g) → SiH₂Cl* + H*; crystal: Si; face: (001)-2×1; at the two atoms of one dimer (bare Si and bare Si))", "what_changes": "the cover of the other sites", "about": "These values are gathered from the members' own records, and the series may have further members that aren't given here. A pair of members is compared in the methods that have both. The methods disagree on it if two put it in opposite orders, each by more than any stated margin, and it's otherwise too close to tell if one is within that margin. Signs are counted likewise. A percentage is null where the mean size is within the margin. Agreement between methods doesn't show that they're right.", "quantities": [{"quantity": "the barrier from the lowest earlier minimum on the surface to the saddle, in eV", "methods_and_checks": [{"for": ["H"], "about": "Plane-wave PAW DFT on slabs in the DFT code, with no zero-point terms. A learned potential proposed the structures, r²SCAN+rVV10 converged them, and any other method is a single point on those. This sort of step missed our check against measurements. Against 3 measured activation energies of hydrides' and HCl's sticking on Si(001) and Ge(001), with zero-point terms added and the lowest of our mechanisms for each, r²SCAN+rVV10 was off by 0.33 eV on average (98% of their mean size), and too low in each. On the same structures the error was 0.26 eV (77%) in HSE06-D3(BJ), 0.21 eV (62%) in rev-vdW-DF2, 0.19 eV (57%) in RPBE. An apparent activation energy of sticking is only a rough measure of the saddle's energy from the gas. RPBE has no dispersion term, so can put a state that dispersion binds, as it does a large adsorbed molecule, far too high. The methods' agreement is therefore also counted without it. A value “on a cluster” is a hybrid's on the slab, corrected to the named method on a cluster that is cut from it, and so isn't independent of that hybrid's."}, {"for": ["none"], "about": "Plane-wave PAW DFT on slabs in the DFT code, with no zero-point terms. A learned potential proposed the structures, r²SCAN+rVV10 converged them, and any other method is a single point on those. This sort of step missed our check against measurements. Against 3 measured activation energies of hydrides' and HCl's sticking on Si(001) and Ge(001), with zero-point terms added and the lowest of our mechanisms for each, r²SCAN+rVV10 was off by 0.33 eV on average (98% of their mean size), and too low in each. On the same structures the error was 0.26 eV (77%) in HSE06-D3(BJ), 0.21 eV (62%) in rev-vdW-DF2, 0.19 eV (57%) in RPBE. An apparent activation energy of sticking is only a rough measure of the saddle's energy from the gas. RPBE has no dispersion term, so can put a state that dispersion binds, as it does a large adsorbed molecule, far too high. The methods' agreement is therefore also counted without it."}], "members": [{"member": "H", "r²SCAN+rVV10": 0.04, "CCSD(T) on a cluster": 0.13, "HSE06-D3(BJ)": 0.06, "rev-vdW-DF2": 0.1, "RPBE": 0.12, "ωB97M-V on a cluster": 0.13}, {"member": "none", "note": "Its own record lists a doubt.", "r²SCAN+rVV10": 0.09, "HSE06-D3(BJ)": 0.14, "rev-vdW-DF2": 0.16, "RPBE": 0.15}], "agreement": {"margin": 0.03, "all methods but CCSD(T) on a cluster and RPBE and ωB97M-V on a cluster": {"on_each_member's_sign": {"agree": 2, "disagree": 0}, "on_each_pair's_order": {"agree": 1, "disagree": 0}}, "all methods": {"on_each_member's_sign": {"agree": 2, "disagree": 0}, "on_each_pair's_order": {"agree": 0, "disagree": 0, "too_close_to_tell": 1}}, "HSE06-D3(BJ) against r²SCAN+rVV10": {"on_each_member's_sign": {"agree": 2, "disagree": 0}, "on_each_pair's_order": {"agree": 1, "disagree": 0}, "mean_difference": 0.035, "mean_absolute_difference_as_percent_of_the_mean_size": 53.8, "mean_absolute_difference_in_changes_between_members_as_percent_of_their_mean_size": 60.0}, "rev-vdW-DF2 against r²SCAN+rVV10": {"on_each_member's_sign": {"agree": 2, "disagree": 0}, "on_each_pair's_order": {"agree": 1, "disagree": 0}, "mean_difference": 0.065, "mean_absolute_difference_as_percent_of_the_mean_size": 100.0, "mean_absolute_difference_in_changes_between_members_as_percent_of_their_mean_size": 20.0}, "RPBE against r²SCAN+rVV10": {"on_each_member's_sign": {"agree": 2, "disagree": 0}, "on_each_pair's_order": {"agree": 0, "disagree": 0, "too_close_to_tell": 1}, "mean_difference": 0.07, "mean_absolute_difference_as_percent_of_the_mean_size": 107.7, "mean_absolute_difference_in_changes_between_members_as_percent_of_their_mean_size": 40.0}}}, {"quantity": "the largest rise on the whole way from the reactants to the products, any desorption included, in eV", "methods_and_checks": [{"for": ["H"], "about": "Plane-wave PAW DFT on slabs in the DFT code, with no zero-point terms. A learned potential proposed the structures, r²SCAN+rVV10 converged them, and any other method is a single point on those. This sort of step missed our check against measurements. Against 3 measured activation energies of hydrides' and HCl's sticking on Si(001) and Ge(001), with zero-point terms added and the lowest of our mechanisms for each, r²SCAN+rVV10 was off by 0.33 eV on average (98% of their mean size), and too low in each. On the same structures the error was 0.26 eV (77%) in HSE06-D3(BJ), 0.21 eV (62%) in rev-vdW-DF2, 0.19 eV (57%) in RPBE. An apparent activation energy of sticking is only a rough measure of the saddle's energy from the gas. RPBE has no dispersion term, so can put a state that dispersion binds, as it does a large adsorbed molecule, far too high. The methods' agreement is therefore also counted without it. A value “on a cluster” is a hybrid's on the slab, corrected to the named method on a cluster that is cut from it, and so isn't independent of that hybrid's."}, {"for": ["none"], "about": "Plane-wave PAW DFT on slabs in the DFT code, with no zero-point terms. A learned potential proposed the structures, r²SCAN+rVV10 converged them, and any other method is a single point on those. This sort of step missed our check against measurements. Against 3 measured activation energies of hydrides' and HCl's sticking on Si(001) and Ge(001), with zero-point terms added and the lowest of our mechanisms for each, r²SCAN+rVV10 was off by 0.33 eV on average (98% of their mean size), and too low in each. On the same structures the error was 0.26 eV (77%) in HSE06-D3(BJ), 0.21 eV (62%) in rev-vdW-DF2, 0.19 eV (57%) in RPBE. An apparent activation energy of sticking is only a rough measure of the saddle's energy from the gas. RPBE has no dispersion term, so can put a state that dispersion binds, as it does a large adsorbed molecule, far too high. The methods' agreement is therefore also counted without it."}], "members": [{"member": "H", "r²SCAN+rVV10": 0.04, "CCSD(T) on a cluster": 0.13, "HSE06-D3(BJ)": 0.06, "rev-vdW-DF2": 0.1, "RPBE": 0.12, "ωB97M-V on a cluster": 0.13}, {"member": "none", "note": "Its own record lists a doubt.", "r²SCAN+rVV10": 0.09, "HSE06-D3(BJ)": 0.14, "rev-vdW-DF2": 0.16, "RPBE": 0.15}], "agreement": {"margin": 0.03, "all methods but CCSD(T) on a cluster and RPBE and ωB97M-V on a cluster": {"on_each_member's_sign": {"agree": 2, "disagree": 0}, "on_each_pair's_order": {"agree": 1, "disagree": 0}}, "all methods": {"on_each_member's_sign": {"agree": 2, "disagree": 0}, "on_each_pair's_order": {"agree": 0, "disagree": 0, "too_close_to_tell": 1}}, "HSE06-D3(BJ) against r²SCAN+rVV10": {"on_each_member's_sign": {"agree": 2, "disagree": 0}, "on_each_pair's_order": {"agree": 1, "disagree": 0}, "mean_difference": 0.035, "mean_absolute_difference_as_percent_of_the_mean_size": 53.8, "mean_absolute_difference_in_changes_between_members_as_percent_of_their_mean_size": 60.0}, "rev-vdW-DF2 against r²SCAN+rVV10": {"on_each_member's_sign": {"agree": 2, "disagree": 0}, "on_each_pair's_order": {"agree": 1, "disagree": 0}, "mean_difference": 0.065, "mean_absolute_difference_as_percent_of_the_mean_size": 100.0, "mean_absolute_difference_in_changes_between_members_as_percent_of_their_mean_size": 20.0}, "RPBE against r²SCAN+rVV10": {"on_each_member's_sign": {"agree": 2, "disagree": 0}, "on_each_pair's_order": {"agree": 0, "disagree": 0, "too_close_to_tell": 1}, "mean_difference": 0.07, "mean_absolute_difference_as_percent_of_the_mean_size": 107.7, "mean_absolute_difference_in_changes_between_members_as_percent_of_their_mean_size": 40.0}}}, {"quantity": "the saddle's energy from the gas, in eV", "methods_and_checks": [{"for": ["H"], "about": "Plane-wave PAW DFT on slabs in the DFT code, with no zero-point terms. A learned potential proposed the structures, r²SCAN+rVV10 converged them, and any other method is a single point on those. This sort of step missed our check against measurements. Against 3 measured activation energies of hydrides' and HCl's sticking on Si(001) and Ge(001), with zero-point terms added and the lowest of our mechanisms for each, r²SCAN+rVV10 was off by 0.33 eV on average (98% of their mean size), and too low in each. On the same structures the error was 0.26 eV (77%) in HSE06-D3(BJ), 0.21 eV (62%) in rev-vdW-DF2, 0.19 eV (57%) in RPBE. An apparent activation energy of sticking is only a rough measure of the saddle's energy from the gas. RPBE has no dispersion term, so can put a state that dispersion binds, as it does a large adsorbed molecule, far too high. The methods' agreement is therefore also counted without it. A value “on a cluster” is a hybrid's on the slab, corrected to the named method on a cluster that is cut from it, and so isn't independent of that hybrid's."}, {"for": ["none"], "about": "Plane-wave PAW DFT on slabs in the DFT code, with no zero-point terms. A learned potential proposed the structures, r²SCAN+rVV10 converged them, and any other method is a single point on those. This sort of step missed our check against measurements. Against 3 measured activation energies of hydrides' and HCl's sticking on Si(001) and Ge(001), with zero-point terms added and the lowest of our mechanisms for each, r²SCAN+rVV10 was off by 0.33 eV on average (98% of their mean size), and too low in each. On the same structures the error was 0.26 eV (77%) in HSE06-D3(BJ), 0.21 eV (62%) in rev-vdW-DF2, 0.19 eV (57%) in RPBE. An apparent activation energy of sticking is only a rough measure of the saddle's energy from the gas. RPBE has no dispersion term, so can put a state that dispersion binds, as it does a large adsorbed molecule, far too high. The methods' agreement is therefore also counted without it."}], "members": [{"member": "H", "r²SCAN+rVV10": -0.38, "CCSD(T) on a cluster": -0.21, "HSE06-D3(BJ)": -0.51, "rev-vdW-DF2": -0.28, "RPBE": 0.12, "ωB97M-V on a cluster": -0.33}, {"member": "none", "note": "Its own record lists a doubt.", "r²SCAN+rVV10": -0.39, "HSE06-D3(BJ)": -0.46, "rev-vdW-DF2": -0.27, "RPBE": 0.13}], "agreement": {"margin": 0.03, "all methods but CCSD(T) on a cluster and RPBE and ωB97M-V on a cluster": {"on_each_member's_sign": {"agree": 2, "disagree": 0}, "on_each_pair's_order": {"agree": 0, "disagree": 0, "too_close_to_tell": 1}}, "all methods": {"on_each_member's_sign": {"agree": 0, "disagree": 2}, "on_each_pair's_order": {"agree": 0, "disagree": 0, "too_close_to_tell": 1}}, "HSE06-D3(BJ) against r²SCAN+rVV10": {"on_each_member's_sign": {"agree": 2, "disagree": 0}, "on_each_pair's_order": {"agree": 0, "disagree": 0, "too_close_to_tell": 1}, "mean_difference": -0.1, "mean_absolute_difference_as_percent_of_the_mean_size": 26.0, "mean_absolute_difference_in_changes_between_members_as_percent_of_their_mean_size": null}, "rev-vdW-DF2 against r²SCAN+rVV10": {"on_each_member's_sign": {"agree": 2, "disagree": 0}, "on_each_pair's_order": {"agree": 0, "disagree": 0, "too_close_to_tell": 1}, "mean_difference": 0.11, "mean_absolute_difference_as_percent_of_the_mean_size": 28.6, "mean_absolute_difference_in_changes_between_members_as_percent_of_their_mean_size": null}, "RPBE against r²SCAN+rVV10": {"on_each_member's_sign": {"agree": 0, "disagree": 2}, "on_each_pair's_order": {"agree": 0, "disagree": 0, "too_close_to_tell": 1}, "mean_difference": 0.51, "mean_absolute_difference_as_percent_of_the_mean_size": 132.5, "mean_absolute_difference_in_changes_between_members_as_percent_of_their_mean_size": null}}}, {"quantity": "the adsorption energy, in eV", "methods_and_checks": [{"for": ["H"], "about": "Plane-wave PAW DFT on slabs in the DFT code, with no zero-point terms. A learned potential proposed the structures, r²SCAN+rVV10 converged them, and any other method is a single point on those. This sort of step missed our check against measurements. Against 3 measured activation energies of hydrides' and HCl's sticking on Si(001) and Ge(001), with zero-point terms added and the lowest of our mechanisms for each, r²SCAN+rVV10 was off by 0.33 eV on average (98% of their mean size), and too low in each. On the same structures the error was 0.26 eV (77%) in HSE06-D3(BJ), 0.21 eV (62%) in rev-vdW-DF2, 0.19 eV (57%) in RPBE. An apparent activation energy of sticking is only a rough measure of the saddle's energy from the gas. RPBE has no dispersion term, so can put a state that dispersion binds, as it does a large adsorbed molecule, far too high. The methods' agreement is therefore also counted without it. A value “on a cluster” is a hybrid's on the slab, corrected to the named method on a cluster that is cut from it, and so isn't independent of that hybrid's."}, {"for": ["none"], "about": "Plane-wave PAW DFT on slabs in the DFT code, with no zero-point terms. A learned potential proposed the structures, r²SCAN+rVV10 converged them, and any other method is a single point on those. This sort of step missed our check against measurements. Against 3 measured activation energies of hydrides' and HCl's sticking on Si(001) and Ge(001), with zero-point terms added and the lowest of our mechanisms for each, r²SCAN+rVV10 was off by 0.33 eV on average (98% of their mean size), and too low in each. On the same structures the error was 0.26 eV (77%) in HSE06-D3(BJ), 0.21 eV (62%) in rev-vdW-DF2, 0.19 eV (57%) in RPBE. An apparent activation energy of sticking is only a rough measure of the saddle's energy from the gas. RPBE has no dispersion term, so can put a state that dispersion binds, as it does a large adsorbed molecule, far too high. The methods' agreement is therefore also counted without it."}], "members": [{"member": "H", "r²SCAN+rVV10": -0.42, "CCSD(T) on a cluster": -0.34, "HSE06-D3(BJ)": -0.56, "rev-vdW-DF2": -0.39, "RPBE": 0.01, "ωB97M-V on a cluster": -0.46}, {"member": "none", "note": "Its own record lists a doubt.", "r²SCAN+rVV10": -0.48, "HSE06-D3(BJ)": -0.6, "rev-vdW-DF2": -0.42, "RPBE": -0.02}], "agreement": {"margin": 0.03, "all methods but CCSD(T) on a cluster and RPBE and ωB97M-V on a cluster": {"on_each_member's_sign": {"agree": 2, "disagree": 0}, "on_each_pair's_order": {"agree": 0, "disagree": 0, "too_close_to_tell": 1}}, "all methods": {"on_each_member's_sign": {"agree": 0, "disagree": 0, "too_close_to_tell": 2}, "on_each_pair's_order": {"agree": 0, "disagree": 0, "too_close_to_tell": 1}}, "HSE06-D3(BJ) against r²SCAN+rVV10": {"on_each_member's_sign": {"agree": 2, "disagree": 0}, "on_each_pair's_order": {"agree": 1, "disagree": 0}, "mean_difference": -0.13, "mean_absolute_difference_as_percent_of_the_mean_size": 28.9, "mean_absolute_difference_in_changes_between_members_as_percent_of_their_mean_size": 33.3}, "rev-vdW-DF2 against r²SCAN+rVV10": {"on_each_member's_sign": {"agree": 2, "disagree": 0}, "on_each_pair's_order": {"agree": 0, "disagree": 0, "too_close_to_tell": 1}, "mean_difference": 0.045, "mean_absolute_difference_as_percent_of_the_mean_size": 10.0, "mean_absolute_difference_in_changes_between_members_as_percent_of_their_mean_size": 50.0}, "RPBE against r²SCAN+rVV10": {"on_each_member's_sign": {"agree": 0, "disagree": 0, "too_close_to_tell": 2}, "on_each_pair's_order": {"agree": 0, "disagree": 0, "too_close_to_tell": 1}, "mean_difference": 0.445, "mean_absolute_difference_as_percent_of_the_mean_size": 98.9, "mean_absolute_difference_in_changes_between_members_as_percent_of_their_mean_size": 50.0}}}, {"quantity": "the reaction energy, in eV", "methods_and_checks": [{"for": ["H"], "about": "Plane-wave PAW DFT on slabs in the DFT code, with no zero-point terms. A learned potential proposed the structures, r²SCAN+rVV10 converged them, and any other method is a single point on those. This sort of step missed our check against measurements. Against 3 measured activation energies of hydrides' and HCl's sticking on Si(001) and Ge(001), with zero-point terms added and the lowest of our mechanisms for each, r²SCAN+rVV10 was off by 0.33 eV on average (98% of their mean size), and too low in each. On the same structures the error was 0.26 eV (77%) in HSE06-D3(BJ), 0.21 eV (62%) in rev-vdW-DF2, 0.19 eV (57%) in RPBE. An apparent activation energy of sticking is only a rough measure of the saddle's energy from the gas. RPBE has no dispersion term, so can put a state that dispersion binds, as it does a large adsorbed molecule, far too high. The methods' agreement is therefore also counted without it. A value “on a cluster” is a hybrid's on the slab, corrected to the named method on a cluster that is cut from it, and so isn't independent of that hybrid's."}, {"for": ["none"], "about": "Plane-wave PAW DFT on slabs in the DFT code, with no zero-point terms. A learned potential proposed the structures, r²SCAN+rVV10 converged them, and any other method is a single point on those. This sort of step missed our check against measurements. Against 3 measured activation energies of hydrides' and HCl's sticking on Si(001) and Ge(001), with zero-point terms added and the lowest of our mechanisms for each, r²SCAN+rVV10 was off by 0.33 eV on average (98% of their mean size), and too low in each. On the same structures the error was 0.26 eV (77%) in HSE06-D3(BJ), 0.21 eV (62%) in rev-vdW-DF2, 0.19 eV (57%) in RPBE. An apparent activation energy of sticking is only a rough measure of the saddle's energy from the gas. RPBE has no dispersion term, so can put a state that dispersion binds, as it does a large adsorbed molecule, far too high. The methods' agreement is therefore also counted without it."}], "members": [{"member": "H", "r²SCAN+rVV10": -2.44, "CCSD(T) on a cluster": -2.43, "HSE06-D3(BJ)": -2.55, "rev-vdW-DF2": -2.23, "RPBE": -1.78, "ωB97M-V on a cluster": -2.48}, {"member": "none", "note": "Its own record lists a doubt.", "r²SCAN+rVV10": -2.4, "HSE06-D3(BJ)": -2.5, "rev-vdW-DF2": -2.18, "RPBE": -1.64}], "agreement": {"margin": 0.03, "all methods but CCSD(T) on a cluster and RPBE and ωB97M-V on a cluster": {"on_each_member's_sign": {"agree": 2, "disagree": 0}, "on_each_pair's_order": {"agree": 1, "disagree": 0}}, "all methods": {"on_each_member's_sign": {"agree": 2, "disagree": 0}, "on_each_pair's_order": {"agree": 1, "disagree": 0}}, "HSE06-D3(BJ) against r²SCAN+rVV10": {"on_each_member's_sign": {"agree": 2, "disagree": 0}, "on_each_pair's_order": {"agree": 1, "disagree": 0}, "mean_difference": -0.105, "mean_absolute_difference_as_percent_of_the_mean_size": 4.3, "mean_absolute_difference_in_changes_between_members_as_percent_of_their_mean_size": 25.0}, "rev-vdW-DF2 against r²SCAN+rVV10": {"on_each_member's_sign": {"agree": 2, "disagree": 0}, "on_each_pair's_order": {"agree": 1, "disagree": 0}, "mean_difference": 0.215, "mean_absolute_difference_as_percent_of_the_mean_size": 8.9, "mean_absolute_difference_in_changes_between_members_as_percent_of_their_mean_size": 25.0}, "RPBE against r²SCAN+rVV10": {"on_each_member's_sign": {"agree": 2, "disagree": 0}, "on_each_pair's_order": {"agree": 1, "disagree": 0}, "mean_difference": 0.71, "mean_absolute_difference_as_percent_of_the_mean_size": 29.3, "mean_absolute_difference_in_changes_between_members_as_percent_of_their_mean_size": 250.0}}}]}